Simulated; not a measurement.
{"material": "CuS on Si(111)", "family": "metallic compounds on silicon and germanium", "design": {"semiconductor": "Si", "face": "(111)", "contact": "CuS"}, "name": "CuS on Si(111)", "semiconductor": "Si", "semiconductor_face": "(111)", "contact": "CuS", "contact_structure": "relaxed from COD 9009723", "contact_space_group": "P6_3/mmc", "spin": "none, so any magnetic order is left out", "terminating_element": null, "segregated_element": null, "method": "Periodic cells of alternating semiconductor and contact, each with two interfaces and its own orientation of the contact, which takes the strain. The learned potential PET-MAD chose each cell's endings and arrangement. Our DFT code then relaxed all but the semiconductor's middle in r²SCAN (PAW, 480 eV). A barrier joins r²SCAN's Fermi level to the bulk's HSE06 band edges through the electrostatic potential in that middle, with spin–orbit coupling in the valence edge. It and the interface energy are means of the cell's two interfaces. The interface energy is against the bulk semiconductor and the strained contact, whose strain energy is the learned potential's, at the chemical potentials given, which are in the middle of any range that is left free, and against the pure element for any added atoms. That with no reservoir has each cell at the potentials that favour it least, of those that the two crystals allow. A relaxation has settled once its forces are under 0.12 eV/Å and the next step promises under 0.03 eV, or once they are under 0.35 eV/Å and two steps have gained under 0.03 eV.", "check_against_measurements": {"summary": "This method failed its comparison with measurements on such contacts. Against published barriers of 12 compound contacts on Si and Ge, half of them sputtered nitrides and most with one reading, it was 0.30 eV off (root mean square). The difference between two contacts was 0.36 eV off, which is worse than the 0.26 eV of predicting none, and had the right sign in only 7 of 18 pairs that differ by 0.2 eV or more. Three of the nitrides, including the worst miss, had an amorphous layer at the interface, which the calculation lacks, but it fails without them too. SiGe and interface energies are unchecked. So these values are this method's, and aren't known to be a real contact's.", "properties": {}}, "notes": ["every interface is clean and at 0 K; the search lets the outer 3 to 4 Å of each crystal mix, which for a reactive metal can take up most or all of the contact, as that may be only 11 Å thick", "the search is short and can miss the lowest arrangement, and the barriers have no image lowering or band bending", "the k-mesh is shifted to leave out the zone's centre, so states at a band's very edge aren't sampled; a negative barrier means that the Fermi level lies in the band, and its size is rough", "VASP supplied the band edges' small steps from the k-mesh to the true extrema, and the spin–orbit shift"], "caution": "Some of these results are doubtful; see the notes after them.", "electron_barrier_eV": 0.31, "hole_barrier_eV": 0.81, "hse06_band_gap_eV": 1.12, "interface_energy_J_per_m2": -0.47, "interface_energy_with_no_reservoir_J_per_m2": -0.45, "values_are": "means over the cells", "cells_without_a_result": 0, "barrier_standard_error_eV": 0.19, "barrier_standard_error_is": "from these cells' scatter", "chemical_potentials_against_the_elements_eV": {"Si": 0.0, "Cu": -0.28, "S": -0.28}, "cells": [{"contact_face": "(0001)", "contact_strains_percent": [2.0, 2.0], "area_angstrom2": 38.4, "formula": "Cu18S18Si48", "electron_barrier_eV": 0.5, "hole_barrier_eV": 0.62, "interface_energy_J_per_m2": -0.57, "k_mesh": [6, 6, 1], "largest_force_eV_per_angstrom": 0.051, "relaxation_settled": true, "thickest_mixed_layer_angstrom": 0.0, "contact_atoms": 36, "contact_atoms_over_3.6_angstrom_from_the_semiconductors": 24, "structure_from_the_learned_potential": {"lattice_angstrom": [[0.0, 6.662, 0.0], [-5.77, -3.331, 0.0], [1.907, -1.096, 41.346]], "species": ["Cu", "Cu", "Cu", "S", "S", "S", "Cu", "Cu", "Cu", "S", "S", "S", "Si", "Si", "Si", "Si", "Si", "Si", "Si", "Si", "Si", "Si", "Si", "Si", "Si", "Si", "Si", "Si", "Si", "Si", "Si", "Si", "Si", "Si", "Si", "Si", "Si", "Si", "Si", "Si", "Si", "Si", "Si", "Si", "Si", "Si", "Si", "Si", "Si", "Si", "Si", "Si", "Si", "Si", "Si", "Si", "Si", "Si", "Si", "Si", "S", "S", "S", "Cu", "Cu", "Cu", "S", "S", "S", "Cu", "Cu", "Cu", "Cu", "Cu", "Cu", "S", "S", "S", "S", "S", "S", "Cu", "Cu", "Cu"], "cartesian_positions_angstrom": [[-3.824, 2.237, -16.641], [-1.901, 5.568, -16.641], [-5.747, -1.094, -16.641], [-3.824, 4.457, -16.578], [-1.901, 1.126, -16.578], [-5.748, 1.126, -16.578], [-3.834, 4.444, -14.206], [-1.911, 1.113, -14.206], [-5.758, 1.113, -14.206], [-1.912, 5.555, -13.55], [-5.758, -1.107, -13.551], [-3.835, 2.224, -13.551], [-1.911, 5.558, -11.401], [-5.758, -1.104, -11.401], [-3.834, 2.227, -11.401], [-1.912, 3.336, -10.608], [-3.835, 0.006, -10.608], [-5.758, 3.337, -10.608], [-5.763, 3.333, -8.252], [-1.917, 3.333, -8.252], [-3.84, 0.002, -8.251], [-3.841, 4.444, -7.46], [-1.917, 1.113, -7.459], [-5.764, 1.113, -7.46], [-1.923, 1.11, -5.104], [-3.846, -2.221, -5.104], [0.0, 4.442, -5.104], [0.0, 2.221, -4.318], [-1.923, -1.11, -4.318], [-3.846, 2.221, -4.318], [0.0, 2.221, -1.963], [-1.923, -1.11, -1.963], [-3.846, 2.221, -1.963], [-3.846, 0.0, -1.178], [0.0, 6.662, -1.178], [-1.923, 3.331, -1.178], [-3.846, 0.0, 1.178], [0.0, 6.662, 1.178], [-1.923, 3.331, 1.178], [-1.923, 1.11, 1.963], [-3.846, -2.221, 1.963], [0.0, 4.442, 1.963], [-1.923, 1.11, 4.318], [-3.846, -2.221, 4.318], [0.0, 4.442, 4.318], [0.0, 2.221, 5.104], [-1.923, -1.11, 5.104], [-3.846, 2.221, 5.104], [-5.776, -1.112, 7.46], [-1.929, 5.551, 7.459], [-3.854, 2.22, 7.458], [-1.93, 3.329, 8.251], [-3.853, -0.002, 8.252], [-5.776, 3.329, 8.253], [-5.779, 3.328, 10.608], [-3.856, -0.004, 10.607], [-1.932, 3.327, 10.607], [-5.779, 1.107, 11.398], [-3.856, 4.438, 11.398], [-1.933, 1.107, 11.398], [-0.01, 4.439, 13.548], [-3.856, 4.439, 13.547], [-1.933, 1.108, 13.547], [-0.01, 2.218, 14.202], [-1.933, 5.549, 14.202], [-3.856, 2.218, 14.202], [-3.852, 2.227, 16.574], [-1.929, 5.558, 16.574], [-0.006, 2.227, 16.574], [-0.005, 4.449, 16.657], [-3.851, 4.449, 16.657], [-1.928, 1.118, 16.657], [-3.849, 2.231, 18.913], [-5.772, -1.1, 18.913], [-1.926, 5.562, 18.913], [-3.85, 4.452, 19.597], [-0.003, 4.452, 19.597], [-1.927, 1.121, 19.597], [-3.853, 4.452, 21.75], [-0.006, 4.452, 21.75], [-1.93, 1.121, 21.75], [-1.929, 3.34, 22.431], [-3.853, 0.009, 22.431], [-0.006, 6.671, 22.431]]}, "structure_relaxed_in_r2scan": {"lattice_angstrom": [[0.0, 6.662, 0.0], [-5.77, -3.331, 0.0], [1.859, -1.073, 41.307]], "species": ["Cu", "Cu", "Cu", "S", "S", "S", "Cu", "Cu", "Cu", "S", "S", "S", "Si", "Si", "Si", "Si", "Si", "Si", "Si", "Si", "Si", "Si", "Si", "Si", "Si", "Si", "Si", "Si", "Si", "Si", "Si", "Si", "Si", "Si", "Si", "Si", "Si", "Si", "Si", "Si", "Si", "Si", "Si", "Si", "Si", "Si", "Si", "Si", "Si", "Si", "Si", "Si", "Si", "Si", "Si", "Si", "Si", "Si", "Si", "Si", "S", "S", "S", "Cu", "Cu", "Cu", "S", "S", "S", "Cu", "Cu", "Cu", "Cu", "Cu", "Cu", "S", "S", "S", "S", "S", "S", "Cu", "Cu", "Cu"], "cartesian_positions_angstrom": [[-3.839, 2.243, -16.737], [-1.916, 5.574, -16.737], [-5.762, -1.088, -16.737], [-3.837, 4.462, -16.543], [-1.914, 1.13, -16.543], [-5.76, 1.13, -16.543], [-3.843, 4.447, -14.186], [-1.92, 1.116, -14.186], [-5.766, 1.116, -14.186], [-1.921, 5.558, -13.549], [-5.768, -1.104, -13.549], [-3.844, 2.227, -13.549], [-1.912, 5.555, -11.387], [-5.76, -1.108, -11.388], [-3.836, 2.224, -11.387], [-1.912, 3.333, -10.605], [-3.836, 0.002, -10.605], [-5.759, 3.333, -10.603], [-5.766, 3.333, -8.245], [-1.921, 3.334, -8.247], [-3.842, 0.003, -8.247], [-3.84, 4.442, -7.46], [-1.915, 1.111, -7.46], [-5.763, 1.109, -7.46], [-1.923, 1.11, -5.104], [-3.846, -2.221, -5.104], [0.0, 4.442, -5.104], [0.0, 2.221, -4.318], [-1.923, -1.11, -4.318], [-3.846, 2.221, -4.318], [0.0, 2.221, -1.963], [-1.923, -1.11, -1.963], [-3.846, 2.221, -1.963], [-3.846, 0.0, -1.178], [0.0, 6.662, -1.178], [-1.923, 3.331, -1.178], [-3.846, 0.0, 1.178], [0.0, 6.662, 1.178], [-1.923, 3.331, 1.178], [-1.923, 1.11, 1.963], [-3.846, -2.221, 1.963], [0.0, 4.442, 1.963], [-1.923, 1.11, 4.318], [-3.846, -2.221, 4.318], [0.0, 4.442, 4.318], [0.0, 2.221, 5.104], [-1.923, -1.11, 5.104], [-3.846, 2.221, 5.104], [-5.774, -1.109, 7.461], [-1.93, 5.552, 7.46], [-3.851, 2.223, 7.461], [-1.924, 3.329, 8.251], [-3.847, -0.0, 8.248], [-5.771, 3.329, 8.247], [-5.776, 3.33, 10.605], [-3.853, -0.001, 10.607], [-1.93, 3.331, 10.609], [-5.775, 1.11, 11.391], [-3.854, 4.441, 11.391], [-1.929, 1.108, 11.39], [0.001, 4.436, 13.552], [-3.845, 4.436, 13.552], [-1.922, 1.105, 13.552], [-0.0, 2.216, 14.191], [-1.923, 5.547, 14.191], [-3.847, 2.216, 14.191], [-3.838, 2.219, 16.549], [-1.915, 5.55, 16.549], [0.008, 2.219, 16.549], [0.011, 4.438, 16.744], [-3.835, 4.438, 16.744], [-1.912, 1.107, 16.744], [-3.868, 2.239, 18.909], [-5.791, -1.092, 18.909], [-1.945, 5.57, 18.909], [-3.848, 4.449, 19.579], [-0.001, 4.449, 19.579], [-1.925, 1.118, 19.579], [-3.865, 4.457, 21.736], [-0.019, 4.457, 21.736], [-1.942, 1.126, 21.736], [-1.923, 3.334, 22.409], [-3.846, 0.003, 22.409], [0.0, 6.665, 22.409]]}}, {"contact_face": "(0001)", "contact_strains_percent": [2.0, 2.0], "area_angstrom2": 89.7, "formula": "Cu43S42Si113", "electron_barrier_eV": 0.12, "hole_barrier_eV": 1.0, "interface_energy_J_per_m2": -0.37, "rough_electron_barriers_at_the_semiconductors_upper_and_lower_faces_from_the_field_in_its_middle_eV": [0.06, 0.18], "k_mesh": [4, 4, 1], "largest_force_eV_per_angstrom": 0.097, "relaxation_settled": true, "thickest_mixed_layer_angstrom": 6.0, "contact_atoms": 85, "contact_atoms_over_3.6_angstrom_from_the_semiconductors": 61, "structure_from_the_learned_potential": {"lattice_angstrom": [[-1.923, 9.993, 0.0], [-7.693, -6.662, 0.0], [1.238, 0.785, 42.003]], "species": ["Cu", "Cu", "Cu", "Cu", "Cu", "Cu", "Cu", "S", "S", "S", "S", "S", "S", "Cu", "S", "Cu", "Cu", "Cu", "Cu", "Cu", "Cu", "Si", "S", "S", "S", "S", "S", "S", "S", "Si", "Si", "Si", "Si", "Si", "Si", "Si", "Si", "Si", "Si", "Si", "Si", "Si", "Si", "Si", "Si", "Si", "Si", "Si", "Si", "Si", "Si", "Si", "Si", "Si", "Si", "Si", "Si", "Si", "Si", "Si", "Si", "Si", "Si", "Si", "Si", "Si", "Si", "Si", "Si", "Si", "Si", "Si", "Si", "Si", "Si", "Si", "Si", "Si", "Si", "Si", "Si", "Si", "Si", "Si", "Si", "Si", "Si", "Si", "Si", "Si", "Si", "Si", "Si", "Si", "Si", "Si", "Si", "Si", "Si", "Si", "Si", "Si", "Si", "Si", "Si", "Si", "Si", "Si", "Si", "Si", "Si", "Si", "Si", "Si", "Si", "Si", "Si", "Si", "Si", "Si", "Si", "Si", "Si", "Si", "Si", "Si", "Si", "Si", "Si", "Si", "Si", "Si", "Si", "Si", "S", "Si", "Si", "Si", "Si", "Si", "Si", "S", "S", "S", "S", "S", "S", "Cu", "Cu", "Cu", "Cu", "Cu", "Cu", "Cu", "Cu", "S", "S", "S", "S", "S", "S", "S", "Cu", "Cu", "Cu", "Cu", "Cu", "Cu", "Si", "Cu", "Cu", "Cu", "Cu", "Cu", "Cu", "Cu", "S", "S", "S", "S", "S", "S", "S", "Cu", "S", "S", "S", "S", "S", "S", "S", "Cu", "Cu", "Cu", "Cu", "Cu", "Cu", "Cu"], "cartesian_positions_angstrom": [[-7.696, -4.571, -16.874], [-3.872, -3.101, -17.215], [-2.952, 4.602, -17.204], [-7.12, -0.57, -17.252], [-3.451, 0.941, -17.031], [-6.566, 3.093, -17.326], [-2.422, 8.349, -17.108], [-4.409, 2.942, -16.655], [-7.926, 1.406, -16.605], [-4.794, -0.941, -16.666], [-8.442, -2.426, -16.596], [-7.372, 5.146, -16.609], [-1.319, 0.389, -16.476], [-6.189, -2.719, -16.572], [-3.739, 6.617, -16.274], [-5.619, 2.714, -14.727], [-7.165, 0.474, -14.676], [-4.474, 0.205, -14.709], [-1.858, 1.111, -14.403], [-7.697, 4.56, -14.459], [-7.768, -2.264, -14.44], [-3.817, 6.652, -14.155], [-7.687, -4.435, -13.579], [-3.73, 2.077, -13.572], [-7.61, 2.444, -13.575], [-5.961, -1.14, -13.571], [-1.95, -1.269, -13.523], [-5.594, 5.587, -13.529], [-2.003, 5.664, -13.509], [-7.683, -4.439, -11.428], [-3.822, 2.17, -11.417], [-7.643, 2.277, -11.423], [-5.819, -1.095, -11.418], [-1.921, -1.149, -11.344], [-5.717, 5.572, -11.348], [-1.939, 5.581, -11.331], [-5.767, -3.322, -10.637], [-9.598, 3.339, -10.637], [-1.914, 3.322, -10.632], [-3.865, -0.03, -10.61], [-5.718, 3.331, -10.608], [-7.693, 0.05, -10.612], [-3.835, 6.666, -10.509], [-9.611, 3.332, -8.271], [-5.763, -3.335, -8.27], [-1.914, 3.33, -8.268], [-3.842, -0.006, -8.249], [-5.754, 3.332, -8.251], [-7.691, 0.01, -8.253], [-3.84, 6.66, -8.177], [-7.688, 4.439, -7.468], [-7.684, -2.221, -7.471], [-1.914, 1.111, -7.468], [-5.763, 1.111, -7.461], [-3.854, -2.22, -7.453], [-3.833, 4.426, -7.45], [-1.91, 7.784, -7.451], [-7.693, -2.221, -5.104], [-1.923, 7.773, -5.104], [-5.77, 1.11, -5.104], [-7.693, 4.442, -5.104], [-1.923, 1.11, -5.104], [-3.846, 4.442, -5.104], [-3.846, -2.221, -5.104], [-5.77, -1.11, -4.318], [-7.693, 2.221, -4.318], [-3.846, 2.221, -4.318], [-5.77, 5.552, -4.318], [-7.693, -4.442, -4.318], [-1.923, 5.552, -4.318], [-1.923, -1.11, -4.318], [-5.77, -1.11, -1.963], [-7.693, 2.221, -1.963], [-3.846, 2.221, -1.963], [-5.77, 5.552, -1.963], [-7.693, -4.442, -1.963], [-1.923, 5.552, -1.963], [-1.923, -1.11, -1.963], [-3.846, 0.0, -1.178], [-5.77, 3.331, -1.178], [-1.923, 3.331, -1.178], [-3.846, 6.662, -1.178], [-5.77, -3.331, -1.178], [-7.693, 0.0, -1.178], [-1.923, 9.993, -1.178], [-3.846, 0.0, 1.178], [-5.77, 3.331, 1.178], [-1.923, 3.331, 1.178], [-3.846, 6.662, 1.178], [-5.77, -3.331, 1.178], [-7.693, 0.0, 1.178], [-1.923, 9.993, 1.178], [-1.923, 1.11, 1.963], [-3.846, 4.442, 1.963], [-7.693, -2.221, 1.963], [-1.923, 7.773, 1.963], [-3.846, -2.221, 1.963], [-5.77, 1.11, 1.963], [-7.693, 4.442, 1.963], [-1.923, 1.11, 4.318], [-3.846, 4.442, 4.318], [-7.693, -2.221, 4.318], [-1.923, 7.773, 4.318], [-3.846, -2.221, 4.318], [-5.77, 1.11, 4.318], [-7.693, 4.442, 4.318], [-7.693, -4.442, 5.104], [-1.923, 5.552, 5.104], [-5.77, -1.11, 5.104], [-7.693, 2.221, 5.104], [-1.923, -1.11, 5.104], [-3.846, 2.221, 5.104], [-5.77, 5.552, 5.104], [-7.705, 2.227, 7.45], [-5.778, -1.12, 7.457], [-7.696, -4.438, 7.452], [-3.836, 2.22, 7.462], [-5.776, 5.545, 7.464], [-1.935, -1.114, 7.464], [-1.939, 5.553, 7.472], [-7.69, 0.01, 8.22], [-7.707, -6.656, 8.234], [-5.77, 3.314, 8.232], [-3.868, -0.003, 8.249], [-3.866, 6.662, 8.264], [-5.774, -3.339, 8.254], [-1.916, 3.333, 8.266], [-7.689, 0.023, 10.566], [-0.055, -0.002, 10.581], [-5.778, 3.307, 10.588], [-3.886, 0.008, 10.611], [-3.875, 6.662, 10.618], [-5.762, -3.368, 10.606], [-1.882, 3.358, 10.623], [-5.789, 1.116, 11.328], [-3.823, 4.413, 11.402], [-1.938, 7.794, 11.407], [-1.95, 1.13, 11.432], [-7.728, 4.393, 11.413], [-7.633, -2.187, 11.432], [-3.9, -2.226, 11.461], [-1.924, 7.849, 13.523], [-3.745, 4.468, 13.544], [-1.908, 0.95, 13.566], [-7.586, 4.355, 13.549], [-7.695, -2.013, 13.566], [-3.958, -2.322, 13.607], [-2.05, -1.331, 14.281], [-1.949, 5.706, 14.293], [-9.5, 3.409, 14.406], [-5.67, 5.455, 14.356], [-2.709, 2.791, 14.59], [-6.909, -3.963, 14.364], [-5.773, -1.501, 14.865], [-4.647, 2.357, 16.305], [-5.585, 0.333, 16.26], [-5.343, 4.526, 16.434], [-2.548, -1.653, 16.541], [-8.969, 2.972, 16.609], [-1.785, 6.055, 16.57], [-6.347, -3.177, 16.516], [-2.328, 2.25, 16.711], [-3.138, 4.306, 17.322], [-6.841, 3.128, 17.334], [-3.476, 0.307, 17.34], [-7.82, -4.887, 16.652], [-4.073, -3.378, 17.112], [-7.289, -1.087, 17.118], [-2.508, 7.975, 17.318], [-8.799, 3.034, 20.236], [-5.254, 4.412, 19.615], [-6.367, -3.165, 18.833], [-1.694, 5.832, 20.118], [-2.874, -1.674, 20.189], [-5.843, 0.571, 18.619], [-2.178, 2.117, 20.316], [-6.67, 2.61, 19.475], [-3.019, 4.098, 19.542], [-4.126, -3.457, 19.43], [-7.202, -1.101, 19.428], [-2.517, 7.969, 19.469], [-3.617, 0.414, 19.619], [-7.492, -4.714, 20.084], [-5.026, 1.806, 20.993], [-5.366, 3.873, 22.357], [-1.702, 5.408, 22.469], [-2.919, -2.363, 22.469], [-5.863, 0.1, 22.442], [-1.266, 9.218, 22.537], [-2.255, 1.591, 22.568], [-6.663, -3.855, 21.9], [-6.773, 2.141, 23.031], [-3.155, 3.673, 22.85], [-6.249, 5.913, 21.692], [0.467, 5.11, 21.704], [-2.618, 7.437, 22.499], [-3.619, -0.212, 22.626], [-0.064, 1.347, 23.25]]}, "structure_relaxed_in_r2scan": {"lattice_angstrom": [[-1.923, 9.993, 0.0], [-7.693, -6.662, 0.0], [1.186, 0.95, 42.045]], "species": ["Cu", "Cu", "Cu", "Cu", "Cu", "Cu", "Cu", "S", "S", "S", "S", "S", "S", "Cu", "S", "Cu", "Cu", "Cu", "Cu", "Cu", "Cu", "Si", "S", "S", "S", "S", "S", "S", "S", "Si", "Si", "Si", "Si", "Si", "Si", "Si", "Si", "Si", "Si", "Si", "Si", "Si", "Si", "Si", "Si", "Si", "Si", "Si", "Si", "Si", "Si", "Si", "Si", "Si", "Si", "Si", "Si", "Si", "Si", "Si", "Si", "Si", "Si", "Si", "Si", "Si", "Si", "Si", "Si", "Si", "Si", "Si", "Si", "Si", "Si", "Si", "Si", "Si", "Si", "Si", "Si", "Si", "Si", "Si", "Si", "Si", "Si", "Si", "Si", "Si", "Si", "Si", "Si", "Si", "Si", "Si", "Si", "Si", "Si", "Si", "Si", "Si", "Si", "Si", "Si", "Si", "Si", "Si", "Si", "Si", "Si", "Si", "Si", "Si", "Si", "Si", "Si", "Si", "Si", "Si", "Si", "Si", "Si", "Si", "Si", "Si", "Si", "Si", "Si", "Si", "Si", "Si", "Si", "Si", "S", "Si", "Si", "Si", "Si", "Si", "Si", "S", "S", "S", "S", "S", "S", "Cu", "Cu", "Cu", "Cu", "Cu", "Cu", "Cu", "Cu", "S", "S", "S", "S", "S", "S", "S", "Cu", "Cu", "Cu", "Cu", "Cu", "Cu", "Si", "Cu", "Cu", "Cu", "Cu", "Cu", "Cu", "Cu", "S", "S", "S", "S", "S", "S", "S", "Cu", "S", "S", "S", "S", "S", "S", "S", "Cu", "Cu", "Cu", "Cu", "Cu", "Cu", "Cu"], "cartesian_positions_angstrom": [[-7.676, -4.501, -16.918], [-3.882, -3.046, -17.208], [-2.929, 4.627, -17.17], [-6.987, -0.53, -17.211], [-3.485, 0.936, -17.119], [-6.536, 3.148, -17.165], [-2.399, 8.423, -17.083], [-4.334, 2.956, -16.612], [-7.908, 1.418, -16.654], [-4.733, -0.941, -16.627], [-8.415, -2.387, -16.609], [-7.376, 5.201, -16.592], [-1.307, 0.471, -16.526], [-6.165, -2.67, -16.416], [-3.726, 6.654, -16.275], [-5.589, 2.712, -14.721], [-7.156, 0.511, -14.727], [-4.459, 0.106, -14.656], [-1.808, 1.039, -14.399], [-7.683, 4.61, -14.448], [-7.916, -2.301, -14.413], [-3.822, 6.654, -14.156], [-7.699, -4.454, -13.559], [-3.717, 2.0, -13.578], [-7.608, 2.468, -13.591], [-6.068, -1.155, -13.556], [-2.009, -1.266, -13.52], [-5.58, 5.549, -13.532], [-1.993, 5.701, -13.499], [-7.7, -4.449, -11.414], [-3.833, 2.156, -11.42], [-7.657, 2.271, -11.434], [-5.852, -1.104, -11.409], [-1.939, -1.154, -11.338], [-5.731, 5.564, -11.348], [-1.956, 5.577, -11.321], [-5.778, -3.331, -10.638], [-9.613, 3.326, -10.635], [-1.932, 3.318, -10.633], [-3.885, -0.038, -10.614], [-5.734, 3.321, -10.619], [-7.713, 0.046, -10.602], [-3.852, 6.66, -10.507], [-9.618, 3.329, -8.267], [-5.771, -3.336, -8.269], [-1.924, 3.329, -8.266], [-3.856, -0.013, -8.253], [-5.76, 3.329, -8.256], [-7.702, 0.015, -8.245], [-3.85, 6.661, -8.176], [-7.692, 4.438, -7.471], [-7.693, -2.22, -7.473], [-1.926, 1.106, -7.472], [-5.769, 1.11, -7.461], [-3.863, -2.223, -7.449], [-3.842, 4.427, -7.451], [-1.92, 7.784, -7.447], [-7.693, -2.221, -5.104], [-1.923, 7.773, -5.104], [-5.77, 1.11, -5.104], [-7.693, 4.442, -5.104], [-1.923, 1.11, -5.104], [-3.846, 4.442, -5.104], [-3.846, -2.221, -5.104], [-5.77, -1.11, -4.318], [-7.693, 2.221, -4.318], [-3.846, 2.221, -4.318], [-5.77, 5.552, -4.318], [-7.693, -4.442, -4.318], [-1.923, 5.552, -4.318], [-1.923, -1.11, -4.318], [-5.77, -1.11, -1.963], [-7.693, 2.221, -1.963], [-3.846, 2.221, -1.963], [-5.77, 5.552, -1.963], [-7.693, -4.442, -1.963], [-1.923, 5.552, -1.963], [-1.923, -1.11, -1.963], [-3.846, 0.0, -1.178], [-5.77, 3.331, -1.178], [-1.923, 3.331, -1.178], [-3.846, 6.662, -1.178], [-5.77, -3.331, -1.178], [-7.693, 0.0, -1.178], [-1.923, 9.993, -1.178], [-3.846, 0.0, 1.178], [-5.77, 3.331, 1.178], [-1.923, 3.331, 1.178], [-3.846, 6.662, 1.178], [-5.77, -3.331, 1.178], [-7.693, 0.0, 1.178], [-1.923, 9.993, 1.178], [-1.923, 1.11, 1.963], [-3.846, 4.442, 1.963], [-7.693, -2.221, 1.963], [-1.923, 7.773, 1.963], [-3.846, -2.221, 1.963], [-5.77, 1.11, 1.963], [-7.693, 4.442, 1.963], [-1.923, 1.11, 4.318], [-3.846, 4.442, 4.318], [-7.693, -2.221, 4.318], [-1.923, 7.773, 4.318], [-3.846, -2.221, 4.318], [-5.77, 1.11, 4.318], [-7.693, 4.442, 4.318], [-7.693, -4.442, 5.104], [-1.923, 5.552, 5.104], [-5.77, -1.11, 5.104], [-7.693, 2.221, 5.104], [-1.923, -1.11, 5.104], [-3.846, 2.221, 5.104], [-5.77, 5.552, 5.104], [-7.694, 2.22, 7.452], [-5.768, -1.129, 7.454], [-7.689, -4.447, 7.454], [-3.828, 2.211, 7.463], [-5.768, 5.548, 7.466], [-1.922, -1.125, 7.467], [-1.93, 5.54, 7.473], [-7.682, -0.002, 8.224], [-7.693, -6.665, 8.236], [-5.757, 3.311, 8.233], [-3.855, -0.014, 8.251], [-3.852, 6.652, 8.272], [-5.77, -3.345, 8.257], [-1.905, 3.319, 8.271], [-7.671, 0.003, 10.573], [-0.04, -0.022, 10.579], [-5.76, 3.294, 10.587], [-3.868, -0.005, 10.614], [-3.855, 6.643, 10.632], [-5.745, -3.38, 10.614], [-1.872, 3.342, 10.633], [-5.773, 1.099, 11.328], [-3.807, 4.395, 11.432], [-1.917, 7.777, 11.415], [-1.93, 1.104, 11.443], [-7.712, 4.378, 11.413], [-7.624, -2.204, 11.448], [-3.88, -2.248, 11.484], [-1.909, 7.846, 13.527], [-3.697, 4.425, 13.569], [-1.883, 0.896, 13.568], [-7.57, 4.314, 13.542], [-7.678, -2.052, 13.582], [-3.946, -2.392, 13.622], [-2.046, -1.368, 14.299], [-1.904, 5.704, 14.288], [-9.468, 3.38, 14.439], [-5.657, 5.359, 14.356], [-2.697, 2.72, 14.586], [-6.813, -3.98, 14.399], [-5.763, -1.5, 14.85], [-4.663, 2.384, 16.375], [-5.561, 0.333, 16.197], [-5.386, 4.561, 16.473], [-2.535, -1.661, 16.559], [-8.992, 3.007, 16.63], [-1.815, 6.039, 16.557], [-6.301, -3.168, 16.525], [-2.333, 2.279, 16.723], [-3.217, 4.323, 17.34], [-6.877, 3.17, 17.381], [-3.49, 0.315, 17.311], [-7.827, -4.847, 16.672], [-4.02, -3.356, 17.206], [-7.347, -1.191, 17.097], [-2.49, 7.973, 17.331], [-8.781, 3.116, 20.292], [-5.206, 4.406, 20.167], [-6.265, -3.085, 18.845], [-1.655, 5.812, 20.149], [-2.752, -1.74, 20.158], [-6.283, 0.757, 18.285], [-2.096, 2.22, 20.278], [-6.642, 2.674, 19.545], [-3.053, 4.149, 19.573], [-4.065, -3.495, 19.512], [-7.185, -1.053, 19.435], [-2.432, 7.983, 19.482], [-3.393, 0.403, 19.631], [-7.456, -4.636, 20.083], [-5.325, 1.137, 20.549], [-5.406, 4.133, 22.493], [-1.755, 5.502, 22.533], [-2.951, -2.172, 22.534], [-5.928, 0.163, 22.503], [-1.266, 9.275, 22.577], [-2.356, 1.716, 22.561], [-6.714, -3.761, 21.945], [-6.712, 2.259, 22.955], [-3.225, 3.771, 23.047], [-6.322, 6.122, 21.831], [0.398, 5.158, 21.8], [-2.669, 7.517, 22.528], [-3.689, -0.095, 22.004], [-0.185, 1.355, 23.215]]}}], "notes_on_the_results": {"notes": ["at electron barriers under 0.11 eV the Fermi level is inside r²SCAN's own conduction band, whose electrons may hold the barrier up", "in 1 of its 2 cells the two crystals have mixed, so the interface isn't abrupt: the barrier there is that of the mixed layer found, and not of the contact's own crystal and face, and the interface energy includes the heat of that reaction, as far as this thin cell and short search let it go"]}, "run_times": ["structure search with the learned potential PET-MAD, 2 runs (84 to 198 atoms): 612 to 1,403 s each on 16 vCPUs (AMD EPYC).", "r²SCAN relaxation in our DFT code, 2 runs (84 to 198 atoms): 38 to 638 s each on 16 vCPUs (AMD EPYC).", "r²SCAN single point in our DFT code (84 atoms): 229 s on 16 vCPUs (AMD EPYC).", "r²SCAN single point in our DFT code (198 atoms): 521 s on 16 vCPUs (Intel Xeon)."]}